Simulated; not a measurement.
{"formula": "Pb3EuI8", "space_group": "R-3m", "property": "electric field gradients and quadrupole couplings", "method": {"name": "r²SCAN+rVV10", "program": "dft", "known_error": "In our tests on 74 crystals, none a known magnet or with a U, 83 quadrupole couplings lay typically 10% from the measured ones, but small ones can be far off, and in four salts with nearly degenerate d orbitals Fe's Mössbauer splittings were mostly 1.6 to 3 times too large."}, "notes": ["The gradients are for atoms at rest. Vzz is the tensor's principal value of largest size. A coupling is the size of eQVzz/h, for the isotope's tabulated quadrupole moment Q (Stone, IAEA, INDC(NDS)-0833, 2021). A site's number counts its element's sites in the structure's order.", "Spin–orbit coupling is left out, which can move the gradients at and beside Pb, Eu and I. In our tests it moved some heavy elements' by next to nothing, and Bi's in Bi₂Se₃ by over half.", "We haven't compared a gradient at Eu with measurement, so the known error doesn't cover it.", "We haven't compared a gradient at Pb1 and Pb2 with measurement, so the known error doesn't cover it.", "The gradients are those of the magnetic state, whose order, uneven filling of the orbitals or slight distortion can give a site a gradient or an asymmetry that the structure's symmetry forbids. Where it makes a site's atoms differ, the largest is given. An NQR line leaves out the hyperfine field of that order, which would split it.", "The remaining notes are on the crystal's structure and ground state.", "r²SCAN can make the volume of a compound of divalent Eu 5% too small.", "r²SCAN puts europium's filled 4f states too high, so the real gap may be much wider than r²SCAN's.", "With spin–orbit coupling a gap in r²SCAN+rVV10 is usually too narrow, so it needn't be nearer the real one than the gap without.", "r²SCAN+rVV10 can choose the wrong magnetic order, or give one to a crystal that really has none."], "caution": "The crystal's structure or ground state is in some doubt; see the notes after the results.", "values": {"sites": {"Pb1": {"Vzz_1e21_V_per_m2": 1.85, "asymmetry": 0.0}, "Pb2": {"Vzz_1e21_V_per_m2": 1.83, "asymmetry": 0.0}, "Eu": {"Vzz_1e21_V_per_m2": 0.49, "asymmetry": 0.0, "isotope": "151Eu", "quadrupole_coupling_size_MHz": 10.8, "highest_NQR_line_MHz": 3.23}, "I1": {"Vzz_1e21_V_per_m2": -0.35, "asymmetry": 0.0, "Vzz_axis": "along c", "isotope": "127I", "quadrupole_coupling_size_MHz": 5.75, "highest_NQR_line_MHz": 1.72}, "I2": {"Vzz_1e21_V_per_m2": 0.29, "asymmetry": 0.0, "Vzz_axis": "along c", "isotope": "127I", "quadrupole_coupling_size_MHz": 4.74, "highest_NQR_line_MHz": 1.42}, "I3": {"Vzz_1e21_V_per_m2": 0.28, "asymmetry": 0.0, "Vzz_axis": "along c", "isotope": "127I", "quadrupole_coupling_size_MHz": 4.64, "highest_NQR_line_MHz": 1.39}, "I4": {"Vzz_1e21_V_per_m2": 0.28, "asymmetry": 0.0, "Vzz_axis": "along c", "isotope": "127I", "quadrupole_coupling_size_MHz": 4.73, "highest_NQR_line_MHz": 1.42}}}, "structure": {"cell": {"a": 4.583, "c": 84.479}, "sites": [["Pb", "3a", 0, 0, 0], ["Pb", "6c", 0, 0, 0.0831], ["Eu", "3b", 0, 0, 0.5], ["I", "6c", 0, 0, 0.1885], ["I", "6c", 0, 0, 0.2724], ["I", "6c", 0, 0, 0.3555], ["I", "6c", 0, 0, 0.4385]], "relaxed_in": "r²SCAN+rVV10", "starting_structure": "a calculated one, made by putting other elements into a structure from the Materials Project or the Crystallography Open Database and relaxing it with the learned potential PET-OMat"}, "ground_state": {"method": "r²SCAN+rVV10", "program": "dft", "energy_above_hull_meV_per_atom": 3, "magnetic_order": "ferromagnetic", "kind_of_order_is_decided_in_this_method": false}, "notes_on_the_results": {"notes": ["By Löwdin's projections, I1's p orbital along the axis of Vzz holds 1.77 electrons, and the two across it 1.76 each on average; I2's p orbital along the axis of Vzz holds 1.76 electrons, and the two across it 1.75 each on average; I4's p orbital along the axis of Vzz holds 1.76 electrons, and the two across it 1.75 each on average. These counts move charge from anions to cations, so they compare only between sites with like neighbours, and to about 0.03 electron. In our tests an imbalance of under 0.2 electron followed the gradient poorly.", "The remaining notes are on the crystal's structure and ground state.", "The magnetic order is undecided, since the lowest states are too close to rank with confidence."]}, "run_times": {"this_property": ["r²SCAN+rVV10 single point with electric field gradients (12 atoms, 128 k-points, spin-polarised): 20 s on 16 vCPUs (AMD EPYC).", "r²SCAN+rVV10 single point (12 atoms, 128 k-points, spin-polarised): 54 s on 16 vCPUs (Intel Xeon).", "Together these used 20 vCPU-minutes."]}}